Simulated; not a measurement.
{"formula": "Na3In2GaO6", "space_group": "C2/m", "property": "electric field gradients and quadrupole couplings", "method": {"name": "r²SCAN", "program": "dft", "known_error": "In our tests on 74 crystals, 83 quadrupole couplings of various elements lay typically 10% from the measured ones, and within 25% four times in five, though small ones can be far off."}, "notes": ["The gradients are for atoms at rest. Vzz is the tensor's principal value of largest size. A coupling is the size of eQVzz/h, for the isotope's tabulated quadrupole moment Q (Stone, IAEA, INDC(NDS)-0833, 2021). A site's number counts its element's sites in the structure's order.", "Spin–orbit coupling is left out, which can move the gradients at and beside In. In our tests it moved some heavy elements' by next to nothing, and Bi's in Bi₂Se₃ by over half.", "The remaining notes are on the crystal's structure and ground state.", "The gap in r²SCAN is typically 20 to 30% too narrow, by our tests."], "structure": {"cell": {"a": 5.467, "b": 9.477, "c": 5.701, "beta": 108.65}, "sites": [["Na", "2a", 0, 0, 0], ["Na", "4g", 0, 0.336, 0], ["In", "4h", 0, 0.1669, 0.5], ["Ga", "2d", 0, 0.5, 0.5], ["O", "4i", 0.2561, 0, 0.7058], ["O", "8j", 0.2263, 0.3431, 0.7091]], "relaxed_in": "r²SCAN", "starting_structure": "a calculated one from the Alexandria database"}, "values": {"sites": {"Na1": {"Vzz_1e21_V_per_m2": -1.14, "asymmetry": 0.65, "isotope": "23Na", "quadrupole_coupling_size_MHz": 2.86, "highest_NQR_line_MHz": 1.53}, "Na2": {"Vzz_1e21_V_per_m2": -0.89, "asymmetry": 0.01, "isotope": "23Na", "quadrupole_coupling_size_MHz": 2.23, "highest_NQR_line_MHz": 1.11}, "In": {"Vzz_1e21_V_per_m2": 5.58, "asymmetry": 0.06, "isotope": "115In", "quadrupole_coupling_size_MHz": 104, "highest_NQR_line_MHz": 17.4}, "Ga": {"Vzz_1e21_V_per_m2": 1.54, "asymmetry": 0.53, "Vzz_axis": "at 67° to its shortest bond (to O)", "isotope": "69Ga", "quadrupole_coupling_size_MHz": 6.37, "highest_NQR_line_MHz": 3.33}, "O1": {"Vzz_1e21_V_per_m2": -2.73, "asymmetry": 0.64, "isotope": "17O", "quadrupole_coupling_size_MHz": 1.69, "highest_NQR_line_MHz": 0.474}, "O2": {"Vzz_1e21_V_per_m2": -2.36, "asymmetry": 0.69, "isotope": "17O", "quadrupole_coupling_size_MHz": 1.46, "highest_NQR_line_MHz": 0.407}}}, "ground_state": {"method": "r²SCAN", "program": "dft", "energy_above_hull_meV_per_atom": 24, "magnetic_order": "none"}, "notes_on_the_results": {"notes": ["By Löwdin's projections, Ga's p orbital along the axis of Vzz holds 0.46 electrons, and the two across it 0.44 each on average. These counts move charge from anions to cations, so they compare only between sites with like neighbours, and to about 0.03 electron. In our tests an imbalance of under 0.2 electron followed the gradient poorly."]}, "run_times": {"this_property": ["r²SCAN single point with electric field gradients (12 atoms, 294 k-points): 33 s on 4 vCPUs (Intel Xeon).", "r²SCAN single point (12 atoms, 294 k-points): 26 s on 4 vCPUs (Intel Xeon).", "Together these used 3.9 vCPU-minutes."]}}